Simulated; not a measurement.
{"formula": "Ca2Pd3Ga4", "space_group": "Fmmm", "property": "plasma frequency and Fermi velocity", "method": {"name": "r²SCAN", "program": "The DFT code and BoltzTraP2 26.3.1", "known_error": "In our tests on 28 metals, its plasma frequencies missed the measured ones by 13% in the median and were mostly too high, most of all in the magnets Fe and FeSn, at 1.7 and 2.6 times the measured."}, "notes": ["BoltzTraP2 interpolated the bands from 1632 irreducible k-points. The sums over the Fermi surface are at 300 K, without spin–orbit coupling. The plasma frequency is Drude's, unscreened. All electrons are taken to have one mean free path λ, which isn't calculated. Correlations that make electrons heavier are left out."], "values": {"plasma_frequency_eV": 4.53, "rms_fermi_velocity_1e5_m_per_s": 6.02, "resistivity_times_mean_free_path_1e-16_ohm_m2": 15.3, "lowest_plasma_frequency_eV": 3.23, "highest_plasma_frequency_eV": 5.84, "resistivity_times_mean_free_path_along_best_axis_1e-16_ohm_m2": 10.2, "resistivity_times_mean_free_path_along_worst_axis_1e-16_ohm_m2": 25.0}, "structure": {"cell": {"a": 5.539, "b": 9.655, "c": 12.751}, "sites": [["Ca", "8i", 0, 0, 0.3697], ["Pd", "4a", 0, 0, 0], ["Pd", "8e", 0.25, 0.25, 0], ["Ga", "16m", 0, 0.1771, 0.1606]], "relaxed_in": "r²SCAN", "starting_structure": "a calculated one from the Alexandria database"}, "ground_state": {"method": "r²SCAN", "program": "dft", "energy_above_hull_meV_per_atom": 117, "magnetic_order": "none"}, "notes_on_the_results": {"notes": ["The plasma frequency is 5.84 eV along c, 4.13 along a and 3.23 along b, with a root mean square of 4.53. On their own k-mesh, these sums have 0.41 states per eV and atom at the Fermi level.", "The resistivity times λ is 10.2 × 10⁻¹⁶ Ω m² along c, 17.4 along a and 25.0 along b, with a harmonic mean of 15.3."]}, "run_times": {"this_property": ["r²SCAN single point with band energies (9 atoms, 256 k-points, bands at 90 k-points): 35 s on 4 vCPUs (Intel Xeon).", "r²SCAN single point with band energies, 6 runs (9 atoms, 256 k-points): from 11 s (bands at 320 k-points) to 27 s (bands at 1,632 k-points) on 16 vCPUs, summing to 96 s.", "BoltzTraP2, band interpolation and Boltzmann transport, 4 runs (9 atoms): from 8 s (6 bands, 90 irreducible k-points) to 16 s (7 bands, 1,632 irreducible k-points) on 4 vCPUs (AMD EPYC), summing to 43 s.", "Together these used 31 vCPU-minutes."]}}